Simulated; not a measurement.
{"formula": "FeCo10B3", "space_group": "Fm-3m", "property": "orbital make-up of the electronic states", "method": {"name": "r²SCAN, with Löwdin's projections of the states", "program": "our DFT code", "known_error": "In our tests on 61 crystals, our DFT code and VASP agreed within 0.05 eV on a centre and 1 point on a share nine times in ten, but another choice of orbitals often changes a share by 10 to 60% of itself, and typically moves a centre by 0.1 eV, or by 0.3 for an early metal's d and 0.7 for a metal's p."}, "notes": ["Our DFT code projects the states on free atoms' orbitals, made orthogonal by Löwdin's method, and our own script averages over energy, so counts and shares are approximate.", "A shell's centre is the mean energy of the middle 80% of its filled states, over all its element's atoms, and its marks are the means around their 10% and 90% points. Its count includes its share of the bonds, so a formally empty shell has one too.", "Energies are from the Fermi level, and states are counted down to −12 eV, or −17 for B 2p. A shell may have gaps between its marks, so its centre is a mean and needn't be a level. Weight in a distant band can pull a mark far out, and the centre too.", "Densities of states are of both spins, and are converged to about 5%, except beside narrow peaks and in dips. Those at the Fermi level are averaged over about 0.1 eV, so beside a steep edge they take in its tail.", "The rest of the states lies in shells that aren't named, such as most elements' outer s, or in no orbital, as between the atoms. Most metals' empty p shells aren't projected on, so their neighbours' counts and shares take in part of that weight.", "The remaining notes are on the crystal's structure and ground state.", "r²SCAN puts the magnetic metals Cr, Fe and Co too low in energy beside many of their compounds, so one that has been made can seem unstable, most of all where that element is among its competing phases.", "r²SCAN can give a metal moments that are too large, or that the real one lacks, and can choose the wrong order."], "values": {"filled_shells": {"Fe 3d": {"electrons_per_atom": 6.6, "centre_eV": -3.27, "lower_mark_eV": -5.1, "upper_mark_eV": -1.3}, "Co 3d": {"electrons_per_atom": 7.8, "centre_eV": -2.76, "lower_mark_eV": -5.0, "upper_mark_eV": -0.8}, "B 2p": {"electrons_per_atom": 2.9, "centre_eV": -4.76, "lower_mark_eV": -6.9, "upper_mark_eV": -2.0}}, "states_at_the_fermi_level_per_eV_per_atom": 0.95, "mean_states_per_eV_per_atom_in_ranges_from_the_fermi_level": {"−1.5 to 0 eV": 0.91, "−0.3 to 0 eV": 0.72, "0 to 0.3 eV": 1.07, "0 to 1.5 eV": 0.83}, "shares_at_the_fermi_level_percent": {"Co 3d": 86, "B 2p": 4, "Fe 3d": 3, "the rest": 7}, "states_at_the_fermi_level_per_eV_per_atom_of_its_element": {"Fe 3d": 0.36, "Co 3d": 1.14, "B 2p": 0.19}}, "structure": {"cell": {"a": 10.345}, "sites": [["Fe", "8c", 0.25, 0.25, 0.25], ["Co", "32f", 0.3804, 0.3804, 0.3804], ["Co", "48h", 0, 0.1686, 0.1686], ["B", "24e", 0.2785, 0, 0]], "relaxed_in": "r²SCAN", "starting_structure": "a calculated one from the Alexandria database"}, "ground_state": {"method": "r²SCAN", "program": "our DFT code", "energy_above_hull_meV_per_atom": 71, "magnetic_order": "ferromagnetic"}, "notes_on_the_results": {"notes": ["Within 1.5 eV of the Fermi level the density of states, per eV and atom and averaged over about 0.1 eV, is highest (1.37) at −1.30 eV. Within 1.5 eV of the Fermi level it is lowest (0.50) at +0.40 eV."]}, "run_times": {"this_property": ["Our DFT code, r²SCAN single point with density of states (28 atoms, 6×6×6 k-mesh, 11×11×11 k-mesh for the density of states, spin-polarised): 91 s on 16 vCPUs (AMD EPYC)."]}}